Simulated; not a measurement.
{"material": "amorphous B₀.₇Sc₀.₃O₀.₉₁N₀.₃₉ on GaN", "family": "amorphous insulators on GaN and silicon carbide", "design": {"channel": "GaN", "host": "B", "guest": "Sc", "share": 0.3, "nitrogen": 0.3}, "what": "band alignment of amorphous B₀.₇Sc₀.₃O₀.₉₁N₀.₃₉ on GaN(0001)", "method": "The line-up is the mean of 10 stacks in r²SCAN, and the insulator's edges are the median of 6 vibrating cells in dielectric-dependent PBE0. All were quenched with the learned potential PET-MAD. The channel's edges are HSE06's, with spin–orbit coupling. The code is our DFT code, but for the channel's lattice and spin–orbit shift and the permittivity, which are VASP's. The interfaces are abrupt, with no interlayer. A stack has a gap if r²SCAN gives it over 0.3 eV at its one k-point. The others are averaged in, and the barriers are unsound if they are the majority. The optical permittivity is from r²SCAN in VASP.", "check_against_measurements": {"summary": "Barriers for holes were compared with 18 photoemission values from three groups, mostly of simple oxides on GaN. A change of insulator within one group's values was 0.63 eV off, against 1.03 eV for predicting no change, but among the metal oxides alone it was hardly better than predicting no change. Barriers for electrons failed the same check (1.6 eV off, no better than no change), and oxynitrides, the interface's own dipole and the other properties are unchecked.", "properties": {"barrier for holes": {"bar": "missed, with an error in a change of 0.63 eV, where 0.5 was allowed and predicting no change gives 1.03", "least_change_taken_as_resolved": "0.65 eV"}}, "failed": {"barrier for electrons": "an error in a change of 1.63 eV, against a bar of 0.50 and 1.60 for predicting no change"}}, "known_limit": "Against 12 measured cases on GaN and SiC, ten of this method's conduction edges were within about 0.8 eV, as often high as low. MgO's was about 3 eV too low, and that of an oxide of Al and Ti 1.5 eV too high. So a change in the barrier for electrons between insulators was no better than predicting none.", "caveats": ["By our own rule, a cell is partly crystallised if its cations' strongest Bragg peak is over half a perfect crystal's. Glassy ones have 0.15 to 0.4 of it, and some lie between.", "The hybrid's gaps of these glasses can miss those of real films by about 2 eV either way. Silica's is 9.9 eV against a measured 8.9 (Afanas'ev and Stesmans, 2000), and MgO's barriers on GaN are 2.3 eV for holes and 0.1 for electrons, against a measured 1.2 and 2.8 (Supardan and colleagues, 2019)."], "percent_of_stacks_with_a_gap": 80.0, "channel_gap_ev": 3.154, "values": {"electron_barrier_ev": 2.892, "hole_barrier_ev": 0.135, "insulator_gap_ev": 6.181, "density_g_cm3": 2.349, "optical_permittivity": 3.078}, "standard_errors_of_sampling": {"electron_barrier_ev": 0.171, "hole_barrier_ev": 0.198, "insulator_gap_ev": 0.122, "density_g_cm3": 0.049, "optical_permittivity": 0.076}, "partly_crystallised_but_counted_with_the_rest": {"stacks": "0 of 10", "cells_of_the_glass": "0 of 6"}, "definitions": "The barrier for holes is the channel's valence edge less the insulator's, and that for electrons is the insulator's conduction edge less the channel's. By our own rule, the glass's valence edge passes over one filled level for every 20 anions, which in oxides usually puts it 0.2 to 0.7 eV under the highest, and with nitrogen can put it further. Its conduction edge passes over up to as many empty levels that are spread over fewer than ten atoms.", "run_times": ["r²SCAN and HSE06 on the channel's crystal in our DFT code (4 atoms): 11 s on 16 vCPUs (Intel Xeon).", "melt, quench and vibrations of the glass with PET-MAD, 6 runs (129 atoms): 2,625 to 3,085 s each on 4 vCPUs (AMD EPYC).", "r²SCAN relaxation of the glass in our DFT code, 6 runs (129 atoms): 164 to 560 s each on 16 vCPUs (AMD EPYC, Intel Xeon).", "levels of the glass in our DFT code, once with HSE06 and twice with dielectric-dependent PBE0, 6 runs (129 atoms): 253 to 499 s each on 16 vCPUs (AMD EPYC).", "melt and quench of the insulator on the channel with PET-MAD, 10 runs (314 atoms): 795 to 2,002 s each on 16 vCPUs (AMD EPYC, Intel Xeon).", "r²SCAN relaxation of the stack in our DFT code, 10 runs (404 atoms): 683 to 1,502 s each on 16 vCPUs (AMD EPYC, Intel Xeon)."]}